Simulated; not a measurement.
{"formula": "BaSrMgSbAs", "space_group": "Cmc2_1", "property": "refractive index and optical absorption", "method": {"name": "r²SCAN+rVV10 by independent particles, moved to HSE06's gap, without excitons, local fields, phonons or spin–orbit coupling", "program": "dft", "known_error": "In our tests on 54 crystals with direct gaps over 1.2 eV, it missed the refractive index measured below the gap by 3% on average, while Abbe numbers were about a quarter too high, and absorption near the edge was often only half the measured."}, "notes": ["If p, d or f levels of Sb form a band edge, spin–orbit coupling mixes them, which can brighten a weak or forbidden transition, though not one that parity forbids, and can shrink the spread between polarisations.", "The onsets share the error of HSE06's gap. In our tests on 150 semiconductors to which it gave 1 to 4 eV, HSE06 missed the measured gap by 0.3 eV on average, and was up to about 1 eV too narrow in ionic ones.", "Coordinates of k are in the reciprocal axes of the conventional cell.", "The remaining notes are on the crystal's structure and ground state.", "The gap in r²SCAN+rVV10 is typically 20 to 30% too narrow, by our tests.", "With spin–orbit coupling a gap in r²SCAN+rVV10 is usually too narrow, so it needn't be nearer the real one than the gap without."], "caution": "Some of these results are doubtful; see the notes after them.", "structure": {"cell": {"a": 4.671, "b": 17.313, "c": 8.211}, "sites": [["Ba", "4a", 0, 0.039, 0], ["Sr", "4a", 0, 0.196, 0.322], ["Mg", "4a", 0, 0.4071, 0.1365], ["Sb", "4a", 0, 0.1774, 0.7143], ["As", "4a", 0, 0.4429, 0.8014]], "relaxed_in": "r²SCAN+rVV10", "starting_structure": "a calculated one from the Open Quantum Materials Database"}, "values": {"refractive_index_at_long_wavelengths": 2.87, "electronic_permittivity": 8.22, "refractive_index_at_589_nm": 3.59, "refractive_index_at_589_nm_by_polarisation": {"along a": 3.66, "along b": 3.44, "along c": 3.67}, "birefringence_at_long_wavelengths": 0.047, "birefringence_at_589_nm": 0.23, "abbe_number": null, "onset_of_direct_absorption_at_1_per_μm_eV": 1.97, "onset_above_band_gap_eV": 0.35, "onset_of_direct_absorption_at_10_per_μm_eV": 2.36, "direct_absorption_at_589_nm_per_μm": 3.8, "efficiency_of_an_ideal_solar_cell_0.5_μm_thick_by_direct_absorption_percent": 18.7}, "ground_state": {"method": "r²SCAN+rVV10", "program": "dft", "energy_above_hull_meV_per_atom": 80, "magnetic_order": "none"}, "notes_on_the_results": {"notes": ["Every transition is moved up by 0.24 eV, which makes the least direct gap 1.90 eV, as in HSE06. The band gap in HSE06 is 1.62 eV, and without phonons nothing is absorbed between the two.", "The transition across r²SCAN+rVV10's least direct gap, at a point near k = (0, 0.63, 0), is weak: its Kane energy 2|p|²/m is 0.07 eV, as a mean over polarisations (0.20 along a, 0.00 along b and 0.00 along c). The first transition at that point whose mean Kane energy is 1 eV or more lies 0.44 eV higher.", "Some polarisation reaches 1 per μm at 1.93 eV, and at 2.02 eV all of them do, a spread of 0.09 eV. By axis, it is first reached at 1.93 eV along a, 1.98 eV along b and 2.02 eV along c.", "Up to 9 eV, the mean ε₂, smoothed by 0.1 eV, has a peak of 15 at 3.8 eV.", "Light of 589 nm lies above the direct gap, so the index there is the real part of a complex one, which we haven't tested and which can change fast with the wavelength. The mean index rises by 0.5283 from 656 to 486 nm, for an Abbe number of 4.9, which doesn't count, since the crystal absorbs at or near those wavelengths.", "Sunlight (AM1.5G) offers 24.8 mA/cm² above the band gap of 1.62 eV, of which a film 500 nm thick on a mirror, with no reflection at its front, absorbs 15.5 by direct transitions. With only the radiative loss of a perfect absorber with that gap, a film's efficiency would be 18.7%.", "Spin–orbit coupling, which is left out, narrows the least direct gap by 0.14 eV, and may move the onsets by as much."]}, "run_times": {"this_property": ["HSE06 single point with band energies (10 atoms, 48 k-points, bands at 4 k-points): 38 s on 16 vCPUs (Intel Xeon).", "r²SCAN+rVV10 single point with independent-particle optics (10 atoms, 48 k-points, 138 bands, k·p interpolation between the k-points): 1.7 min on 4 vCPUs (Intel Xeon).", "r²SCAN+rVV10 single point with independent-particle optics (10 atoms, 48 k-points, 1 k-point for the optics, 41 empty bands): 1.8 min on 4 vCPUs (Intel Xeon).", "Together these used 24 vCPU-minutes."]}}